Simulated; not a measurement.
{"formula": "LuNiC2", "space_group": "Amm2", "property": "relaxed structure and ground state", "method": {"name": "OFR2", "program": "VASP 6.6.1", "in_general": "The crystal is relaxed with density functional theory in VASP, a plane-wave PAW code, using OFR2, a meta-GGA functional that takes the density's Laplacian in place of the orbitals' kinetic energy, with spin. DFT starts from a learned potential's guess (PET-MAD or PET-OMat) where that lies near the starting structure, and from the starting structure too where the guess goes far. A few collinear magnetic orders are tried wherever a moment survives, and the relaxation keeps the starting symmetry unless such an order lowers it. All this is at 0 K, for perfectly ordered crystals, without zero-point energy, spin–orbit coupling, a Hubbard U or long-range dispersion forces. VASP gives the energies, forces and stresses, and our own optimiser moves the atoms and the cell, with the stress corrected for the finite cutoff. In our tests 14 of 17 magnets with up to four atoms gave a result, for 4 to 38 core-hours each, and most larger ones hadn't after three hours on 16 CPUs. Its stress missed its energy's slope by enough to move the volumes of elemental H, Mn and Fe by 4 to 5%, and its forces on Zr were noisy by up to 0.08 eV/Å. Two elements that it doesn't take here converged in it to energies that seem too low by over 0.1 eV per atom, and a compound could do the same.", "caveats": ["In our tests this functional took one or more elements, which it isn't run on, to energies that seem too low by over 0.1 eV per atom. A compound could do the same."]}, "structure": {"cell": {"a": 3.442, "b": 4.457, "c": 5.914}, "sites": [["Lu", "2a", 0, 0, 0], ["Ni", "2b", 0.5, 0, 0.3911], ["C", "4e", 0.5, 0.1557, 0.7002]], "relaxed_in": "OFR2", "starting_structure": "a calculated one from the Materials Project", "before_relaxation": {"space_group": "Amm2", "cell": {"a": 3.448, "b": 4.457, "c": 5.914}, "sites": [["Lu", "2a", 0, 0, 0], ["Ni", "2b", 0.5, 0, 0.3907], ["C", "4e", 0.5, 0.1541, 0.7007]]}}, "values": {"volume_Å3_per_atom": 11.34, "density_g_per_cm3": 9.43, "formation_energy_eV_per_atom": -0.429, "band_gap_eV": 0.0, "magnetic_order": "none"}, "notes_on_the_results": {"notes": ["Relaxed LuNiC₂: space group Amm2, 4 atoms in the primitive cell, 11.34 Å³ per atom, 9.43 g/cm³", "Neighbours: Lu has 8 C (4 at 2.57 and 4 at 2.59 Å) and 6 Ni (2 at 2.88 and 4 at 2.89 Å). Ni has 4 C (2 at 1.91 and 2 at 1.96 Å) and 6 Lu (2 at 2.88 and 4 at 2.89 Å). C has 1 C at 1.39 Å, 2 Ni at 1.91 and 1.96 Å and 4 Lu (2 at 2.57 and 2 at 2.59 Å). The shortest Lu–Lu distance is 3.44 Å and Ni–Ni 3.44 Å.", "Formation energy: −0.429 eV per atom, from hcp Lu (space group P6_3/mmc), ferromagnetic fcc Ni (space group Fm-3m) and graphite (space group P6_3/mmc).", "Magnetism: no moments. No lower state came from starting with parallel spins.", "Band gap (OFR2): none, so it is a metal. The density of states at the Fermi level, averaged over about 0.1 eV, is 0.25 per eV per atom."]}, "run_times": {"this_calculation": ["VASP, OFR2 single point, 4 runs (4 atoms, light settings): from 82 s (490 k-points) to 2.3 min (490 k-points, spin-polarised) on 4 vCPUs (AMD EPYC), summing to 7.0 min.", "The learned potential PET-OMat, finite-difference Hessian to precondition DFT's relaxation, 2 runs (4 atoms): 8 to 9 s each on 4 vCPUs.", "VASP, OFR2 relaxation, 2 runs (4 atoms): 3.7 min (448 k-points, 4 steps) and 7.1 min (2,304 k-points, 3 steps) on 16 vCPUs (AMD EPYC).", "VASP, OFR2 single point with band energies (4 atoms, 972 k-points, bands at 386 k-points): 2.0 min on 16 vCPUs (Intel Xeon).", "Together these used 3.9 vCPU-hours."]}}